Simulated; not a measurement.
{"formula": "Li2MgRuO4", "space_group": "P2/m", "property": "electric field gradients and quadrupole couplings", "method": {"name": "r²SCAN", "program": "dft", "known_error": "In our tests on 74 crystals, none a known magnet or with a U, 83 quadrupole couplings lay typically 10% from the measured ones, but small ones can be far off, and in four salts with nearly degenerate d orbitals Fe's Mössbauer splittings were mostly 1.6 to 3 times too large."}, "notes": ["The gradients are for atoms at rest. Vzz is the tensor's principal value of largest size. A coupling is the size of eQVzz/h, for the isotope's tabulated quadrupole moment Q (Stone, IAEA, INDC(NDS)-0833, 2021). A site's number counts its element's sites in the structure's order.", "The gradients are those of the magnetic state, whose order, uneven filling of the orbitals or slight distortion can give a site a gradient or an asymmetry that the structure's symmetry forbids. Where it makes a site's atoms differ, the largest is given. An NQR line leaves out the hyperfine field of that order, which would split it.", "The remaining notes are on the crystal's structure and ground state.", "r²SCAN can choose the wrong magnetic order, or give one to a crystal that really has none."], "caution": "Some of these results are doubtful; see the notes after them.", "values": {"sites": {"Li1": {"Vzz_1e21_V_per_m2": 0.079, "asymmetry": 0.66, "isotope": "7Li", "quadrupole_coupling_size_MHz": 0.077, "highest_NQR_line_MHz": 0.041}, "Li2": {"Vzz_1e21_V_per_m2": 0.059, "asymmetry": 0.91, "isotope": "7Li", "quadrupole_coupling_size_MHz": 0.057, "highest_NQR_line_MHz": 0.032}, "Mg": {"Vzz_1e21_V_per_m2": 0.44, "asymmetry": 0.12, "Vzz_axis": "at 74° to its shortest bond (to O)", "isotope": "25Mg", "quadrupole_coupling_size_MHz": 2.1, "highest_NQR_line_MHz": 0.627}, "Ru": {"Vzz_1e21_V_per_m2": 10.1, "asymmetry": 0.13, "isotope": "101Ru", "quadrupole_coupling_size_MHz": 112, "highest_NQR_line_MHz": 33.5}, "O1": {"Vzz_1e21_V_per_m2": 4.88, "asymmetry": 0.17, "isotope": "17O", "quadrupole_coupling_size_MHz": 3.02, "highest_NQR_line_MHz": 0.902}, "O2": {"Vzz_1e21_V_per_m2": -5.36, "asymmetry": 0.67, "isotope": "17O", "quadrupole_coupling_size_MHz": 3.32, "highest_NQR_line_MHz": 0.926}}}, "structure": {"cell": {"a": 5.048, "b": 3.038, "c": 5.069, "beta": 108.38}, "sites": [["Li", "1a", 0, 0, 0], ["Li", "1f", 0, 0.5, 0.5], ["Mg", "1e", 0.5, 0.5, 0], ["Ru", "1g", 0.5, 0, 0.5], ["O", "2m", 0.2721, 0, 0.7487], ["O", "2n", 0.2679, 0.5, 0.2671]], "relaxed_in": "r²SCAN", "starting_structure": "a calculated one, made by putting other elements into a structure from the Materials Project or the Crystallography Open Database and relaxing it with the learned potential PET-OMat"}, "ground_state": {"method": "r²SCAN", "program": "dft", "energy_above_hull_meV_per_atom": 16, "magnetic_order": "antiferromagnetic"}, "notes_on_the_results": {"notes": ["Where the asymmetry is near 1, Vzz's sign and axis say little.", "The remaining notes are on the crystal's structure and ground state.", "Without a U, the gap in r²SCAN of a compound with moments on an open d shell can be several times too narrow.", "The ground state leaves out spin–orbit coupling, which is strong on Ru, and can change or remove the moments, and with them the order and any gap."]}, "run_times": {"this_property": ["r²SCAN single point with electric field gradients (16 atoms, 264 k-points, spin-polarised): 14 s on 16 vCPUs (Intel Xeon)."]}}